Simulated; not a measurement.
{"material": "Pm-3m Ti₃AlN(111) on P-3m1 Sb₂Te(0001)", "family": "joints between two conductors", "design": {"substrate": "Sb2Te", "film": "Ti3AlN", "fit": 1}, "method": "One abrupt interface between two stoichiometric slabs in vacuum, at 0 K, with the film strained to the substrate. Indices are on the axes of each space group's standard setting. Each crystal was relaxed beforehand in r²SCAN+rVV10 in VASP. The learned potential PET-MAD ranked its faces and endings, and with D3 chose the arrangement, and but for magnetic metals and some other magnets set the film's thinning and inner displacements and each slab's far face, which DFT holds as they are. r²SCAN+rVV10 in our DFT code (PAW, 480 eV, dipole correction) relaxed up to 6 Å on each side of the interface, and the same atoms of each slab alone, for up to three pairs of endings. The values are those of the pair with the highest work of separation less the cost of its two cuts, which is the potential's less what the bare slabs gain in DFT.", "check_against_measurements": {"summary": "The works were compared with published values for 30 pairs. The 6 pairs of solid elements, whose values rest on estimated surface energies, were 0.27 J/m² off (root mean square), but the 24 of a metal on a carbide, nitride or boride, mostly measured as liquid drops and then raised by 28% (the median by which the solid metals' calculated surface energies exceed their liquids' measured surface tensions), were 1.3 J/m² too high on average, and their differences hardly beat predicting none (1.15 against 1.26 J/m²). The work functions of 41 faces, nearly all of elements, were 0.31 eV off, and 0.11 eV too low on average. Works between other compounds, and the distance, are unchecked. About a fifth of the library was added after this comparison: most of its magnets, ordered alloys and semimetals, every crystal of over 24 atoms, and those with Pr, Nd or a noble gas.", "properties": {"work of separation": {"bar": "missed, with an error in a change of 1.18 J/m², against a bar of 0.45 and 1.44 for predicting no change", "least_change_taken_as_resolved": "1.45 J/m²"}, "contact potential": {"bar": "missed, with an error in a change of 0.41 eV, against a bar of 0.30 and 0.82 for predicting no change", "least_change_taken_as_resolved": "0.45 eV"}}}, "warnings": ["Nothing tests how far the two crystals would react in time, or whether this interface could be grown. Other faces, endings or oxygen contents can give very different values."], "caution": "Some of these results are doubtful; see the notes after them.", "substrate": {"formula": "Sb2Te", "space_group": "P-3m1", "lattice_lengths_A": [4.316, 4.316, 17.768], "face": "(0001)", "cells_in_the_ending": 1, "outer_planes_before_relaxing": "Sb, Sb at 1.5 Å", "on_the_relaxed_bare_face": "each element's outermost atom lies at a depth of 0.0 Å for Sb and 7.9 Å for Te", "bare_work_function_eV": 4.35}, "film": {"formula": "Ti3AlN", "space_group": "Pm-3m", "lattice_lengths_A": [4.11, 4.11, 4.11], "face": "(111)", "cells_in_the_ending": 1, "outer_planes_before_relaxing": "Ti₃Al, N at 1.2 Å, Ti₃Al at 2.4 Å", "on_the_relaxed_bare_face": "each element's outermost atom lies at a depth of 0.0 Å for Al, 0.2 Å for Ti and 1.4 Å for N", "note": "The lattice lengths are the unstrained crystal's, and the bare levels the strained film's.", "bare_work_function_eV": 4.6}, "fit": "4 cells of Ti₃AlN(111) on 7 of Sb₂Te(0001), with [01-1] along [5-4-10], in 112.9 Å² and 163 atoms; the film is strained by −1.8% and −1.8% in the plane and +1.8% along its normal", "values": {"work_of_separation_J_per_m2": 1.81, "shortest_distance_across_A": 2.62, "contact_potential_eV": 0.25}, "standard_errors": {"contact_potential_eV": 0.07}, "definitions": {"work_of_separation_J_per_m2": "The energy to part the interface into two relaxed slabs, with the film still strained.", "shortest_distance_across_A": "The shortest distance between an atom of the substrate and one of the film.", "contact_potential_eV": "The film's work function less the substrate's, on the bare faces that join.", "standard_errors": "Rough allowances for tied endings, a field in a slab, charge in r²SCAN's bands or a semimetal's gap on the k-mesh. They aren't statistical, and leave out the method's own error."}, "search": ["the learned potential PET-MAD, with D3's dispersion, relaxed 64 placings of 4 pairs of endings, and has a work of separation of 1.86 J/m² for this one", "Sb₂Te ends, before relaxing and in one cell of its face, in Sb, Sb at 1.5 Å", "Ti₃AlN ends, before relaxing and in one cell of its face, in Ti₃Al, N at 1.2 Å, Ti₃Al at 2.4 Å"], "other_endings": ["in the same DFT with Sb₂Te ending in Te, Sb at 1.7 Å, which ranks 0.15 J/m² behind: contact potential +0.19 eV and work of separation 1.66 J/m², with a bare work function of 4.40 eV for Sb₂Te and Ti–Te nearest across (its joined cell's furthest atom, of Ti, moved 0.37 Å)", "in the same DFT with Ti₃AlN ending in N, Ti₃Al at 1.2 Å, N at 2.4 Å, which ranks 1.06 J/m² behind: contact potential +0.67 eV and work of separation 0.75 J/m², with a bare work function of 5.02 eV for Ti₃AlN and N–Sb nearest across (its joined cell's furthest atom, of Sb, moved 0.34 Å)"], "bonding": "shortest distance across 2.62 Å (Ti–Sb, the film's atom first); contacts within 1.17 times their covalent radii and 0.7 Å of both atoms' shortest: Ti–Sb 18.6 per nm² at 2.62–3.34 Å, Al–Sb 2.7 per nm² at 2.75–2.76 Å", "structure": {"cell_A": [[-2.158, 11.213, 0.0], [-8.631, -7.475, 0.0], [0.0, 0.0, 40.96]], "symbols": "Te Sb Te Sb Te Sb Sb Sb Sb Te Sb Te Sb Te Sb Sb Sb Sb Te Sb Te Sb Te Sb Sb Sb Sb Te Sb Te Sb Te Sb Sb Sb Sb Te Sb Te Sb Te Sb Sb Sb Sb Te Sb Te Sb Te Sb Sb Sb Sb Te Sb Te Sb Te Sb Sb Sb Sb N Ti Ti Ti Al N Ti Ti Ti Al N Ti Ti Ti Al N Ti Ti Ti Al N Ti Ti Ti Al N Ti Ti Ti Al N Ti Ti Ti Al N Ti Ti Ti Al N Ti Ti Ti Al N Ti Ti Ti Al N Ti Ti Ti Al N Ti Ti Ti Al N Ti Ti Ti Al N Ti Ti Ti Al N Ti Ti Ti Al N Ti Ti Ti Al N Ti Ti Ti Al N Ti Ti Ti Al N Ti Ti Ti Al N Ti Ti Ti Al", "substrate_atoms": 63, "positions_from_the_learned_potential_A": [[-6.47, -1.24, 6.52], [-4.31, -2.49, 8.2], [-6.47, -3.74, 10.16], [-6.47, -1.25, 12.08], [-4.32, -2.49, 13.77], [-6.47, -3.74, 16.32], [-6.43, -1.25, 17.88], [-4.31, -2.51, 19.87], [-6.48, -3.75, 21.5], [-8.63, 2.49, 6.52], [-6.47, 1.25, 8.2], [-8.63, 0.0, 10.16], [-8.63, 2.49, 12.08], [-6.47, 1.25, 13.77], [-8.63, 0.0, 16.32], [-8.65, 2.52, 17.87], [-6.42, 1.19, 19.99], [-8.77, 0.02, 21.57], [-4.32, 2.49, 6.52], [-2.15, 1.25, 8.2], [-4.32, 0.0, 10.16], [-4.32, 2.49, 12.08], [-2.16, 1.25, 13.77], [-4.32, 0.0, 16.32], [-4.32, 2.5, 17.93], [-2.15, 1.32, 19.99], [-4.29, -0.11, 21.54], [-6.47, 6.23, 6.52], [-4.31, 4.99, 8.2], [-6.47, 3.74, 10.16], [-6.47, 6.23, 12.08], [-4.32, 4.98, 13.77], [-6.47, 3.74, 16.32], [-6.49, 6.2, 17.88], [-4.41, 4.96, 20.02], [-6.61, 3.75, 21.54], [-8.63, -4.98, 6.52], [-8.63, 4.99, 8.2], [-8.63, -7.47, 10.16], [-8.63, -4.98, 12.08], [-8.63, 4.98, 13.77], [0.0, 0.0, 16.32], [-8.66, -4.95, 17.87], [-8.66, 4.98, 19.86], [-10.75, 3.61, 21.56], [-2.16, 6.23, 6.52], [-8.63, -2.49, 8.2], [-2.16, 3.74, 10.16], [-2.16, 6.23, 12.08], [-8.63, -2.49, 13.77], [-2.16, 3.74, 16.32], [-2.13, 6.23, 17.87], [-8.63, -2.49, 19.86], [-2.08, 3.82, 21.54], [-2.16, -1.24, 6.52], [-2.15, 8.73, 8.2], [-4.32, 7.48, 10.16], [-2.16, -1.25, 12.08], [-2.16, 8.72, 13.77], [-4.32, 7.48, 16.32], [-2.17, -1.28, 17.87], [-2.16, 8.72, 19.75], [-4.21, 7.62, 21.59], [-4.33, 2.48, 34.44], [-1.64, 5.9, 33.51], [-4.32, 6.83, 33.52], [-3.79, 4.04, 33.52], [-6.49, 4.97, 33.37], [-3.25, 5.59, 32.26], [-4.87, 5.28, 31.03], [-2.17, 4.35, 31.03], [-7.03, 3.41, 31.04], [-4.33, 2.48, 31.02], [-6.49, 4.97, 29.83], [-8.16, 4.62, 28.69], [-5.46, 3.67, 28.63], [-5.97, 6.5, 28.57], [-3.28, 5.6, 28.63], [-4.33, 2.48, 27.41], [-1.76, 5.88, 26.27], [-4.42, 6.9, 26.09], [-3.98, 4.08, 26.19], [-6.5, 5.01, 26.33], [-3.36, 5.58, 24.93], [-4.65, 5.28, 23.35], [-2.14, 4.13, 24.16], [-6.84, 3.55, 24.15], [-4.33, 2.48, 23.91], [-9.73, 4.34, 34.44], [-4.88, -3.44, 33.51], [-7.56, -2.51, 33.52], [-7.03, -5.3, 33.52], [-1.09, 3.1, 33.37], [-6.49, -3.75, 32.26], [-8.11, -4.06, 31.03], [-7.57, 6.22, 31.03], [-1.63, 1.54, 31.04], [-9.73, 4.35, 31.02], [-1.09, 3.1, 29.83], [-2.73, 2.86, 28.64], [-8.67, -5.6, 28.57], [-9.19, -2.77, 28.69], [-6.49, -3.75, 28.64], [-9.71, 4.32, 27.41], [-4.91, -3.3, 26.25], [-7.67, -2.6, 26.25], [-6.89, -5.34, 26.25], [-1.04, 3.08, 26.32], [-6.49, -3.75, 25.02], [-8.12, -4.21, 23.87], [-7.41, 6.28, 23.89], [-1.73, 1.38, 23.38], [-9.55, 4.38, 23.94], [-5.41, 8.08, 34.44], [-0.56, 0.29, 33.51], [-3.25, 1.22, 33.52], [-2.71, -1.57, 33.52], [-5.41, -0.64, 33.37], [-2.17, -0.02, 32.26], [-3.79, -0.32, 31.03], [-3.25, 9.96, 31.03], [-5.95, -2.2, 31.04], [-5.41, 8.08, 31.02], [-5.41, -0.64, 29.83], [-7.0, -0.96, 28.57], [-4.28, -1.9, 28.69], [-4.8, 0.9, 28.64], [-2.15, 0.0, 28.63], [-5.4, 8.11, 27.41], [-0.44, 0.32, 26.08], [-3.11, 1.36, 26.21], [-2.65, -1.46, 26.26], [-5.45, -0.67, 26.32], [-2.12, 0.09, 24.93], [-3.99, -0.24, 24.16], [-3.31, 9.87, 23.82], [-6.08, -2.09, 23.88], [-5.51, 8.22, 23.95], [-8.65, -1.26, 34.44], [-5.96, 2.16, 33.51], [-8.64, 3.09, 33.52], [-8.1, 0.3, 33.52], [-2.17, 8.71, 33.37], [-7.57, 1.85, 32.26], [-9.19, 1.55, 31.03], [-6.49, 0.61, 31.03], [-2.71, 7.15, 31.04], [-8.65, -1.26, 31.02], [-2.17, 8.7, 29.83], [-3.77, 8.35, 28.61], [-9.7, 0.01, 28.62], [-10.3, 2.78, 28.59], [-7.56, 1.83, 28.63], [-8.68, -1.27, 27.41], [-5.9, 1.98, 26.2], [-8.56, 3.01, 26.27], [-8.14, 0.2, 26.1], [-2.17, 8.71, 26.19], [-7.5, 1.77, 24.94], [-9.23, 1.66, 23.84], [-6.58, 0.78, 23.39], [-2.6, 7.15, 23.86], [-8.7, -1.41, 23.95]], "relaxed_positions_A": [[-6.47, -1.24, 6.52], [-4.31, -2.49, 8.2], [-6.47, -3.74, 10.16], [-6.47, -1.25, 12.08], [-4.32, -2.49, 13.77], [-6.47, -3.74, 16.32], [-6.45, -1.25, 17.88], [-4.29, -2.5, 19.95], [-6.48, -3.74, 21.55], [-8.63, 2.49, 6.52], [-6.47, 1.25, 8.2], [-8.63, 0.0, 10.16], [-8.63, 2.49, 12.08], [-6.47, 1.25, 13.77], [-8.63, 0.0, 16.32], [-8.65, 2.5, 17.86], [-6.4, 1.14, 20.1], [-8.89, 0.03, 21.66], [-4.32, 2.49, 6.52], [-2.15, 1.25, 8.2], [-4.32, 0.0, 10.16], [-4.32, 2.49, 12.08], [-2.16, 1.25, 13.77], [-4.32, 0.0, 16.32], [-4.32, 2.49, 17.95], [-2.14, 1.36, 20.08], [-4.25, -0.09, 21.61], [-6.47, 6.23, 6.52], [-4.31, 4.99, 8.2], [-6.47, 3.74, 10.16], [-6.47, 6.23, 12.08], [-4.32, 4.98, 13.77], [-6.47, 3.74, 16.32], [-6.48, 6.21, 17.88], [-4.44, 4.95, 20.09], [-6.59, 3.71, 21.61], [-8.63, -4.98, 6.52], [-8.63, 4.99, 8.2], [-8.63, -7.47, 10.16], [-8.63, -4.98, 12.08], [-8.63, 4.98, 13.77], [0.0, 0.0, 16.32], [-8.65, -4.96, 17.89], [-8.66, 4.95, 19.95], [-10.73, 3.55, 21.64], [-2.16, 6.23, 6.52], [-8.63, -2.49, 8.2], [-2.16, 3.74, 10.16], [-2.16, 6.23, 12.08], [-8.63, -2.49, 13.77], [-2.16, 3.74, 16.32], [-2.13, 6.24, 17.87], [-8.66, -2.46, 19.95], [-2.12, 3.84, 21.61], [-2.16, -1.24, 6.52], [-2.15, 8.73, 8.2], [-4.32, 7.48, 10.16], [-2.16, -1.25, 12.08], [-2.16, 8.72, 13.77], [-4.32, 7.48, 16.32], [-2.16, -1.27, 17.85], [-2.16, 8.72, 19.75], [-4.18, 7.65, 21.66], [-4.33, 2.47, 34.48], [-1.64, 5.9, 33.55], [-4.32, 6.83, 33.56], [-3.79, 4.04, 33.56], [-6.49, 4.97, 33.41], [-3.25, 5.59, 32.31], [-4.87, 5.28, 31.07], [-2.17, 4.35, 31.07], [-7.03, 3.41, 31.08], [-4.33, 2.47, 31.06], [-6.49, 4.96, 29.87], [-8.18, 4.6, 28.75], [-5.51, 3.63, 28.66], [-5.98, 6.47, 28.57], [-3.3, 5.6, 28.68], [-4.33, 2.48, 27.43], [-1.82, 5.88, 26.38], [-4.45, 6.95, 26.04], [-3.99, 4.12, 26.25], [-6.5, 5.01, 26.35], [-3.34, 5.6, 24.94], [-4.63, 5.31, 23.37], [-2.15, 4.12, 24.22], [-6.84, 3.55, 24.22], [-4.33, 2.48, 23.94], [-9.73, 4.34, 34.48], [-4.88, -3.45, 33.55], [-7.56, -2.52, 33.56], [-7.02, -5.31, 33.56], [-1.09, 3.1, 33.41], [-6.49, -3.76, 32.31], [-8.11, -4.06, 31.07], [-7.57, 6.21, 31.07], [-1.63, 1.54, 31.08], [-9.73, 4.34, 31.06], [-1.09, 3.09, 29.87], [-2.74, 2.92, 28.67], [-8.68, -5.57, 28.56], [-9.2, -2.73, 28.75], [-6.49, -3.75, 28.67], [-9.71, 4.31, 27.42], [-4.93, -3.26, 26.3], [-7.69, -2.64, 26.29], [-6.84, -5.35, 26.3], [-1.05, 3.09, 26.35], [-6.48, -3.75, 25.04], [-8.12, -4.28, 23.95], [-7.35, 6.31, 23.96], [-1.72, 1.34, 23.39], [-9.48, 4.42, 23.94], [-5.41, 8.08, 34.48], [-0.56, 0.29, 33.55], [-3.24, 1.22, 33.56], [-2.71, -1.57, 33.56], [-5.41, -0.64, 33.41], [-2.17, -0.02, 32.31], [-3.79, -0.33, 31.07], [-3.25, 9.95, 31.07], [-5.95, -2.2, 31.08], [-5.41, 8.08, 31.06], [-5.41, -0.64, 29.87], [-6.96, -0.96, 28.57], [-4.24, -1.92, 28.75], [-4.74, 0.88, 28.67], [-2.14, 0.02, 28.68], [-5.39, 8.11, 27.42], [-0.39, 0.34, 26.04], [-3.07, 1.37, 26.26], [-2.64, -1.4, 26.37], [-5.43, -0.67, 26.36], [-2.12, 0.07, 24.94], [-4.0, -0.22, 24.22], [-3.35, 9.81, 23.86], [-6.12, -2.06, 23.95], [-5.58, 8.27, 23.95], [-8.65, -1.26, 34.48], [-5.96, 2.16, 33.55], [-8.64, 3.09, 33.56], [-8.1, 0.3, 33.56], [-2.17, 8.7, 33.41], [-7.57, 1.85, 32.31], [-9.18, 1.54, 31.07], [-6.49, 0.61, 31.07], [-2.71, 7.14, 31.08], [-8.65, -1.26, 31.06], [-2.17, 8.7, 29.87], [-3.75, 8.31, 28.61], [-9.67, 0.05, 28.62], [-10.35, 2.79, 28.62], [-7.55, 1.81, 28.68], [-8.67, -1.26, 27.42], [-5.91, 1.94, 26.25], [-8.52, 2.96, 26.38], [-8.14, 0.14, 26.04], [-2.17, 8.71, 26.17], [-7.52, 1.78, 24.94], [-9.27, 1.73, 23.87], [-6.63, 0.8, 23.37], [-2.51, 7.14, 23.87], [-8.71, -1.5, 23.94]], "largest_force_eV_per_A": 0.037}, "notes_on_the_results": {"warnings": ["Sb₂Te has few states at its Fermi level, which its faces, strain or doping can therefore move, and it's calculated without spin–orbit coupling. On this k-mesh its slab shows a gap of 0.13 eV, within which that level is unsure, and the standard errors allow half of it."]}, "run_times": ["structure search with the learned potential PET-MAD and D3 (163 atoms): 458 s on 16 vCPUs (AMD EPYC).", "r²SCAN+rVV10 relaxation of a slab in our DFT code, 7 runs (63 to 163 atoms): 36 to 1,232 s each on 16 vCPUs (AMD EPYC).", "r²SCAN+rVV10 single point of a slab in our DFT code, 3 runs (163 atoms): 567 to 867 s each on 60 vCPUs (AMD EPYC, Intel Xeon).", "r²SCAN+rVV10 single point of a slab in our DFT code, 4 runs (63 to 100 atoms): 100 to 162 s each on 16 vCPUs (AMD EPYC)."]}